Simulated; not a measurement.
{"material": "amorphous Ga₁₂As₁₀Ge₆Se₇₂", "family": "infrared chalcogenide glasses", "design": {"base": "Se", "second": "Ge", "second_percent": 6, "third": "Ga", "third_percent": 12, "fourth": "As", "fourth_percent": 10}, "nominal_atomic_percent": {"As": 10.0, "Ga": 12.0, "Ge": 6.0, "Se": 72.0}, "method": "One cell of this glass. A learned potential (a NEP) made a melt of about 100 atoms at 1400 K. The DFT code then cooled it on r²SCAN+rVV10's own forces, from 1200 to 300 K at 14 K/ps under 0.3 GPa, at Γ, with large-core PAW datasets, a cutoff of 300 eV, a smearing of 0.15 eV, steps of 10 fs and a loose convergence of the electrons. It then relaxed the atoms and the volume at 0 K, with its usual datasets. One cell's values scatter about the glass's. The load was chosen to bring six trial glasses near their measured densities when a learned potential cooled them. So fast a quench leaves more disorder than a real glass has, and the composition may really crystallise or unmix. The DFT code calculated the cells in r²SCAN+rVV10 at Γ, without spin. A cell counts as relaxed if no force is over 0.15 eV/Å. A learned potential proposes how the ions follow a strain or a field, and directions in which it slides are pinned. That can leave one cell's modulus a fifth too high. The moduli are Voigt's averages, an upper bound. Neighbours are counted within 0.4 Å of the sum of their covalent radii but not across four-membered rings, and their means are over the atoms. The mean bond length averages each kind of bond's median. The formation energy is from the elements' crystals, in the same build and at the same cutoff but on their own k-meshes, with no correction. The electrons' responses are plain r²SCAN's. ε∞ and the Born charges are by perturbation theory, on a shifted 2×2×2 mesh. The spectrum is the DFT code's, of independent electrons on a 2×2×2 mesh, with the empty bands raised by HSE06's shift. Tauc's line is fitted where α is 100,000 to 400,000 per cm. The index is at 1550 nm, from that spectrum alone. The index leaves out the defects' absorption, below the Tauc gap or under 0.25 eV in r²SCAN. From that cut up to the foot of the range of Tauc's fit, or to 0.2 eV above the cut if that is higher, ε₂ is capped by a curve of Tauc's form, (1 − cut/E)², which is scaled to meet the spectrum there, so that ε₂ falls to zero with no step. That shape is a choice. The cut, and the share of ε₂ that the cap keeps, are the whole glass's. A nearly gapless cell's index can be a fifth from the others'.", "check_against_measurements": "None of these values has been checked against measurements.", "atoms_in_the_cell": {"As": 10, "Ga": 12, "Ge": 6, "Se": 72}, "density_g_per_cm3": 4.298, "youngs_modulus_gpa": null, "mean_coordination": 2.6, "mean_bond_length_angstrom": 2.407, "formation_energy_ev_per_atom": -0.189, "static_dielectric_constant": 9.969, "refractive_index": 2.614, "tauc_gap_ev": 1.602, "bulk_modulus_gpa": null, "shear_modulus_gpa": null, "electronic_dielectric_constant": 6.943, "hse06_gap_between_levels_at_gamma_ev": 1.761, "failures": [], "structure_relaxed_by_dft": {"cubic_cell_side_angstrom": 14.387, "positions_angstrom": {"As": [[0.162, 5.287, 4.627], [3.945, 4.29, 7.116], [13.303, 12.223, 7.009], [3.663, 4.786, 10.765], [4.168, 2.086, 4.091], [8.05, 6.854, 6.759], [10.479, 11.013, 2.037], [14.132, 13.687, 9.961], [13.231, 9.662, 11.153], [5.692, 1.27, 7.149]], "Ga": [[7.602, 0.176, 12.454], [13.312, 9.66, 0.273], [3.902, 10.171, 12.645], [6.936, 1.622, 1.71], [10.754, 7.781, 9.26], [2.334, 7.803, 0.762], [5.243, 7.359, 12.767], [4.226, 13.83, 12.134], [11.365, 4.899, 6.396], [3.337, 7.575, 8.977], [9.949, 1.551, 0.554], [8.329, 11.004, 7.887]], "Ge": [[8.524, 4.998, 1.717], [1.436, 11.327, 2.778], [1.933, 8.672, 5.522], [8.809, 5.952, 12.243], [5.637, 13.502, 8.36], [11.442, 12.718, 0.417]], "Se": [[5.448, 11.998, 13.407], [1.436, 6.989, 13.076], [1.816, 5.98, 9.828], [2.71, 9.417, 7.632], [8.165, 14.256, 0.429], [13.543, 7.907, 12.981], [0.639, 0.164, 4.281], [7.345, 4.281, 11.316], [4.98, 2.83, 8.807], [10.822, 6.211, 11.045], [12.102, 12.659, 8.998], [2.541, 2.68, 11.112], [8.09, 11.011, 1.68], [10.281, 10.979, 6.485], [9.125, 6.561, 3.407], [9.053, 11.009, 12.658], [3.543, 14.097, 1.282], [9.491, 1.115, 11.271], [13.073, 4.74, 8.038], [11.009, 9.164, 0.625], [1.537, 11.028, 5.106], [13.398, 0.298, 6.007], [9.287, 12.517, 5.007], [13.036, 8.464, 9.12], [2.377, 14.24, 13.648], [5.285, 12.195, 6.401], [7.588, 7.746, 13.13], [5.853, 3.116, 0.227], [6.222, 10.163, 7.18], [14.243, 7.534, 5.492], [0.977, 12.976, 7.995], [5.643, 1.339, 12.033], [4.483, 8.84, 0.238], [7.531, 9.969, 3.724], [9.448, 3.493, 6.141], [8.896, 9.309, 9.671], [9.075, 2.773, 2.509], [12.035, 0.55, 0.961], [7.142, 12.135, 11.654], [6.173, 5.052, 1.594], [6.001, 0.597, 3.626], [13.785, 1.544, 9.168], [10.448, 7.205, 6.9], [0.35, 3.929, 6.607], [12.231, 5.008, 4.169], [14.299, 13.15, 2.465], [5.321, 3.97, 5.147], [0.622, 9.162, 1.982], [9.705, 0.231, 5.935], [10.669, 12.653, 12.507], [3.598, 11.8, 1.812], [1.836, 11.284, 12.384], [3.853, 5.453, 13.103], [5.009, 6.407, 7.617], [7.031, 7.735, 3.317], [3.697, 7.828, 4.113], [7.921, 4.559, 7.538], [11.504, 1.006, 4.674], [12.516, 2.252, 11.038], [8.67, 3.033, 9.881], [7.305, 7.636, 8.95], [3.556, 0.873, 6.082], [1.12, 2.991, 12.944], [13.703, 4.066, 11.93], [1.084, 10.038, 10.522], [3.962, 12.812, 9.947], [4.743, 8.785, 10.82], [9.986, 2.915, 13.006], [2.821, 6.295, 2.575], [7.981, 13.202, 8.88], [10.076, 5.271, 14.272], [13.648, 11.976, 14.233]]}}, "notes_on_the_results": {"why_null": "Values of youngs_modulus_gpa, bulk_modulus_gpa and shear_modulus_gpa that aren't known to be sound are left out."}, "run_times": ["melt and quench on a learned NEP in LAMMPS, and an anneal on PET-MAD-S 1.6, of which only 4 hot melts are used here, 6 runs (100 atoms): 693 to 1,139 s each on 4 vCPUs (AMD EPYC, Intel Xeon).", "r²SCAN+rVV10 dynamics in the DFT code, for one of a quench's four stages, 16 runs (100 atoms): 205 to 269 s each on one H100.", "r²SCAN+rVV10 relaxation, 4 runs (100 atoms): 118 to 188 s each on 8 vCPUs (Intel Xeon).", "r²SCAN optical spectrum and HSE06 levels in the DFT code, 4 runs (100 atoms): 130 to 395 s each on 16 vCPUs (AMD EPYC, Intel Xeon).", "r²SCAN+rVV10 elastic constants in the DFT code, with the ions' moves proposed by the learned potential PET-MAD-S 1.6, 4 runs (100 atoms): 185 to 403 s each on 16 vCPUs (AMD EPYC, Intel Xeon).", "r²SCAN response to a field in the DFT code, 4 runs (100 atoms): 20 to 22 s each on one H100.", "r²SCAN+rVV10 force constants in the DFT code, along moves proposed by the learned potential PET-MAD-S 1.6, 4 runs (100 atoms): 109 to 228 s each on 16 vCPUs (AMD EPYC, Intel Xeon)."]}